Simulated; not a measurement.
{"formula": "Sr6MgAg", "space_group": "I4/mmm", "property": "electric field gradients and quadrupole couplings", "method": {"name": "r²SCAN", "program": "dft", "known_error": "In our tests on 74 crystals, 83 quadrupole couplings of various elements lay typically 10% from the measured ones, and within 25% four times in five, though small ones can be far off."}, "notes": ["The gradients are for atoms at rest. Vzz is the tensor's principal value of largest size. A coupling is the size of eQVzz/h, for the isotope's tabulated quadrupole moment Q (Stone, IAEA, INDC(NDS)-0833, 2021). A site's number counts its element's sites in the structure's order."], "caution": "Some of these results are doubtful; see the notes after them.", "values": {"sites": {"Sr1": {"Vzz_1e21_V_per_m2": -1.64, "asymmetry": 0.0, "isotope": "87Sr", "quadrupole_coupling_size_MHz": 12.1, "highest_NQR_line_MHz": 2.01}, "Sr2": {"Vzz_1e21_V_per_m2": -0.12, "asymmetry": 0.02, "isotope": "87Sr", "quadrupole_coupling_size_MHz": 0.864, "highest_NQR_line_MHz": 0.144}, "Mg": {"Vzz_1e21_V_per_m2": -0.05, "asymmetry": 0.0, "Vzz_axis": "along c", "isotope": "25Mg", "quadrupole_coupling_size_MHz": 0.229, "highest_NQR_line_MHz": 0.069}, "Ag": {"Vzz_1e21_V_per_m2": 2.48, "asymmetry": 0.0}}}, "structure": {"cell": {"a": 5.82, "c": 20.992}, "sites": [["Sr", "4e", 0, 0, 0.2475], ["Sr", "8g", 0, 0.5, 0.094], ["Mg", "2a", 0, 0, 0], ["Ag", "2b", 0, 0, 0.5]], "relaxed_in": "r²SCAN", "starting_structure": "a calculated one from the Alexandria database"}, "ground_state": {"method": "r²SCAN", "program": "dft", "energy_above_hull_meV_per_atom": 59, "magnetic_order": "none"}, "notes_on_the_results": {"notes": ["At Mg, a coarser mesh of k-points changes the gradient by 18%.", "At Sr1, Sr2 and Ag, a coarser mesh of k-points may change the gradient by up to a quarter, or by 0.04 × 10²¹ V/m² where it is small."]}, "run_times": {"this_property": ["r²SCAN single point with electric field gradients (8 atoms, 1,125 k-points): 13 s on 16 vCPUs (AMD EPYC).", "r²SCAN single point with electric field gradients (8 atoms, 512 k-points): 27 s on 4 vCPUs (AMD EPYC).", "Together these used 5.3 vCPU-minutes."]}}